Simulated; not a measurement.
{"formula": "Ba2Sr4Bi3O2", "space_group": "I4/mmm", "property": "relaxed structure and formation energy", "method": {"name": "r²SCAN+rVV10", "program": "our DFT code"}, "notes": ["A learned potential took the relaxation's first steps, and DFT finished it. No distortion of lower symmetry was looked for, except any that an order of spins or orbitals brings, so the crystal may be unstable against one.", "The hull is built from a list of measured and predicted phases of these elements, in the same method. Most of those were relaxed by a learned potential and then loosely by DFT, which in a few left the potential's cell as it was.", "Without spin–orbit coupling, which lowers free atoms of Tl, Pb, Bi and Po, the cohesive energy is too high.", "The states at the Fermi level are averaged over about 0.1 eV.", "A label such as Bi1 counts that element's sites, in the structure's order.", "The formation energy is relative to bcc Ba, fcc Sr (ferromagnetic in r²SCAN+rVV10, unlike the real metal; the moments lower that metal by about 8 meV per Sr atom), rhombohedral Bi and O₂ molecules.", "Our list of phases has no other structure of this formula, so none was compared."], "values": {"formation_energy_eV_per_atom": -1.789, "energy_above_hull_meV_per_atom": 91, "cohesive_energy_eV_per_atom": 4.11, "band_gap_eV": 0.0, "states_at_fermi_level_per_eV_per_atom": 0.49, "unenhanced_sommerfeld_coefficient_mJ_per_K2_per_mol_of_atoms": 1.15, "density_g_per_cm3": 5.99, "volume_Å3_per_atom": 32.37, "magnetic_order": "none", "formation_energy_with_spin_orbit_eV_per_atom": -1.803, "band_gap_with_spin_orbit_eV": 0.0, "states_at_fermi_level_with_spin_orbit_per_eV_per_atom": 0.36, "dimensions_of_bonding": 3, "is_polar": false, "nearest_neighbours_Å": {"Ba–O": 2.56, "Sr–O": 2.58, "Sr–Bi": 3.41}, "neighbours": {"Ba": "1 O at 2.56 Å and 5 Bi (4 at 3.63 and 1 at 3.74 Å)", "Sr": "2 O at 2.58 Å (159° apart) and 4 Bi (2 at 3.41 and 2 at 3.55 Å)", "Bi1": "8 Sr at 3.41 Å [distorted cube]", "Bi2": "4 Sr at 3.55 Å and 5 Ba (4 at 3.63 and 1 at 3.74 Å)", "O": "1 Ba at 2.56 Å and 4 Sr at 2.58 Å [OBaSr₄ square pyramid]"}, "shortest_distances_of_other_pairs_Å": {"Sr–Sr": 3.59, "Ba–Sr": 3.95}, "lowest_mixture_of_other_formulas": [{"formula": "Ba2Sr2Bi2O", "space_group": "I4/mmm", "share_of_atoms": 0.509, "formation_energy_eV_per_atom": -1.783, "structure_is_from": "Alexandria"}, {"formula": "Sr4Bi2O", "space_group": "I4mm", "share_of_atoms": 0.255, "formation_energy_eV_per_atom": -1.739, "structure_is_from": "the Materials Project"}, {"formula": "SrO", "space_group": "Fm-3m", "share_of_atoms": 0.145, "formation_energy_eV_per_atom": -3.043, "structure_is_from": "the Materials Project"}, {"formula": "Ba2Bi3", "space_group": "Immm", "share_of_atoms": 0.091, "formation_energy_eV_per_atom": -0.952, "structure_is_from": "the Materials Project"}], "energy_above_that_mixture_meV_per_atom": 91}, "structure": {"cell": {"a": 5.083, "c": 27.564}, "sites": [["Ba", "4e", 0, 0, 0.3082], ["Sr", "8g", 0, 0.5, 0.0824], ["Bi", "2a", 0, 0, 0], ["Bi", "4e", 0, 0, 0.1723], ["O", "4e", 0, 0, 0.401]], "relaxed_in": "r²SCAN+rVV10", "before_relaxation": {"source": "a calculated one from the Alexandria database", "space_group": "I4/mmm", "cell": {"a": 5.138, "c": 28.043}, "sites": [["Ba", "4e", 0, 0, 0.3083], ["Sr", "8g", 0, 0.5, 0.0826], ["Bi", "2a", 0, 0, 0], ["Bi", "4e", 0, 0, 0.1723], ["O", "4e", 0, 0, 0.4013]]}}, "notes_on_the_results": {"notes": ["The values with spin–orbit coupling rest on a further run, with no atom moved. All the others leave it out. In our tests on six compounds, our DFT code and VASP differed by 0.01 eV per atom on average in the coupling's effect on the formation energy. The coupling's change in the states at the Fermi level is only rough, above all near a band's edge, since its tetrahedra aren't corrected for the bands' curvature.", "No lower state came from starting with parallel or opposed spins. The first, coarse run had moments, which died in the relaxation."], "on_the_method": {"known_error": "On compounds with a large volume per atom in our tests, it missed measured formation enthalpies by 0.06 eV per atom and volumes by 1.7% on average. Its competing phases and elements may have used any of our builds. Put on one zero, their energies agreed within 0.13 meV per atom in nine of ten, but about one magnetic run in fifty ended in another state."}}, "run_times": {"relaxation_and_ground_state": ["The learned potential PET-MAD, first guess at the structure, which DFT may not use (11 atoms): 23 s on 4 vCPUs (Intel Xeon).", "Our DFT code, r²SCAN+rVV10 single point, 3 runs (11 atoms): from 15 s (25 k-points, spin-polarised) to 18 s (256 k-points) on 4 vCPUs (AMD EPYC), summing to 49 s.", "Our DFT code, r²SCAN+rVV10 single point, 7 runs (spin-polarised, light settings): from 7 s (11 atoms, 128 k-points) to 19 s (22 atoms, 64 k-points) on 16 vCPUs, summing to 85 s.", "Our DFT code, r²SCAN+rVV10 relaxation, 2 runs (11 atoms, 100 k-points, spin-polarised, 5 steps): 11 to 15 s each on 16 vCPUs (AMD EPYC).", "Our DFT code, r²SCAN+rVV10 single point with band energies (11 atoms, 128 k-points, bands at 91 k-points): 12 s on 16 vCPUs (AMD EPYC).", "Our DFT code, r²SCAN+rVV10 single point with density of states (11 atoms, 64 k-points, 512-point k-mesh for the density of states): 12 s on 16 vCPUs (AMD EPYC).", "Our DFT code, r²SCAN+rVV10+SOC single point with density of states (11 atoms, 64 k-points, 512-point k-mesh for the density of states): 20 s on 16 vCPUs (AMD EPYC).", "Together these used 46 vCPU-minutes."]}}